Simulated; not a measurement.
{"formula": "HfZrRu2", "space_group": "P4/mmm", "property": "relaxed structure and formation energy", "method": {"name": "r²SCAN", "program": "dft", "known_error": "On alloys and other crystals with few anions or none in our tests, it missed measured formation enthalpies by 0.05 eV per atom and volumes by 1.5% on average. Its competing phases and elements may have used any of our builds. Put on one zero, their energies agreed within 0.13 meV per atom in nine of ten, but about one magnetic run in fifty ended in another state."}, "notes": ["A learned potential took the relaxation's first steps, and DFT finished it. No distortion of lower symmetry was looked for, except any that an order of spins or orbitals brings, so the crystal may be unstable against one.", "The values with spin–orbit coupling rest on a further run, with no atom moved. All the others leave it out.", "The hull is built from a list of measured and predicted phases of these elements, in the same method. Most of those were relaxed by a learned potential and then loosely by DFT, which in a few left the potential's cell as it was.", "In our tests the cohesive energies of 22 transition metals missed by 0.4 eV per atom on average, and a compound carries its elements' errors in proportion.", "The states at the Fermi level are averaged over about 0.1 eV.", "The formation energy is relative to hcp Hf, ω-Zr (lower in r²SCAN than its usual form) and hcp Ru."], "caution": "Some of these results are doubtful; see the notes after them.", "structure": {"cell": {"a": 4.589, "c": 3.244}, "sites": [["Hf", "1a", 0, 0, 0], ["Zr", "1c", 0.5, 0.5, 0], ["Ru", "2e", 0, 0.5, 0.5]], "relaxed_in": "r²SCAN", "before_relaxation": {"source": "a calculated one from the Alexandria database", "space_group": "P4/mmm", "cell": {"a": 4.618, "c": 3.251}, "sites": [["Hf", "1a", 0, 0, 0], ["Zr", "1c", 0.5, 0.5, 0], ["Ru", "2e", 0, 0.5, 0.5]]}}, "values": {"formation_energy_eV_per_atom": -0.789, "energy_above_hull_meV_per_atom": 2, "cohesive_energy_eV_per_atom": 6.95, "band_gap_eV": 0.0, "states_at_fermi_level_per_eV_per_atom": 0.2, "unenhanced_sommerfeld_coefficient_mJ_per_K2_per_mol_of_atoms": 0.48, "density_g_per_cm3": 11.47, "volume_Å3_per_atom": 17.08, "magnetic_order": "none", "formation_energy_with_spin_orbit_eV_per_atom": -0.794, "band_gap_with_spin_orbit_eV": 0.0, "states_at_fermi_level_with_spin_orbit_per_eV_per_atom": 0.2, "dimensions_of_bonding": 3, "is_polar": false, "nearest_neighbours_Å": {"Hf–Ru": 2.81, "Zr–Ru": 2.81}, "neighbours": {"Hf": "8 Ru at 2.81 Å, 2 Hf at 3.24 Å and 4 Zr at 3.25 Å", "Zr": "8 Ru at 2.81 Å, 2 Zr at 3.24 Å and 4 Hf at 3.25 Å", "Ru": "4 Hf at 2.81 Å, 4 Zr at 2.81 Å and 6 Ru (2 at 3.24 and 4 at 3.25 Å)"}, "lowest_mixture_of_other_formulas": [{"formula": "HfRu", "space_group": "Pm-3m", "share_of_atoms": 0.5, "formation_energy_eV_per_atom": -0.864, "structure_is_from": "the Materials Project"}, {"formula": "ZrRu", "space_group": "Pm-3m", "share_of_atoms": 0.5, "formation_energy_eV_per_atom": -0.72, "structure_is_from": "the Materials Project"}], "energy_above_that_mixture_meV_per_atom": 2}, "notes_on_the_results": {"notes": ["Another structure of this formula, one from the Materials Project in space group Fm-3m, lies 1 meV per atom below the crystal, which counts as a tie, and has nearly the same volume.", "No lower state came from starting with parallel spins.", "Its electrons could fill whole bands, but these overlap the next by at least 1.82 eV."]}, "run_times": {"relaxation_and_ground_state": ["The learned potential PET-MAD, first guess at the structure, which DFT may not use (4 atoms): 10 s on 4 vCPUs (AMD EPYC).", "r²SCAN single point, 4 runs (4 atoms): from 7 s (448 k-points, light settings) to 10 s (448 k-points, spin-polarised, light settings) on 4 vCPUs (AMD EPYC), summing to 35 s.", "r²SCAN relaxation (4 atoms, 512 k-points, 5 steps): 11 s on 4 vCPUs (AMD EPYC).", "r²SCAN relaxation (4 atoms, 3,000 k-points, 4 steps): 12 s on 16 vCPUs (AMD EPYC).", "r²SCAN single point with band energies (4 atoms, 648 k-points, bands at 282 k-points): 12 s on 4 vCPUs (AMD EPYC).", "r²SCAN single point with density of states (4 atoms, 2,000 k-points): 18 s on 4 vCPUs (AMD EPYC).", "r²SCAN+SOC single point with density of states (4 atoms, 2,000 k-points): 17 s on 16 vCPUs (AMD EPYC).", "Together these used 13 vCPU-minutes."]}}